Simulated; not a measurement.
{"formula": "BaSi6N8", "space_group": "Imm2", "property": "relaxed structure and formation energy", "method": {"name": "r²SCAN", "program": "dft", "known_error": "On compounds other than oxides and halides in our tests, it missed measured formation enthalpies by 0.06 eV per atom and volumes by 1.6% on average. Its competing phases and elements may have used any of our builds. Put on one zero, their energies agreed within 0.13 meV per atom in nine of ten, but about one magnetic run in fifty ended in another state."}, "notes": ["A learned potential took the relaxation's first steps, and DFT finished it. No distortion of lower symmetry was looked for, except any that an order of spins or orbitals brings, so the crystal may be unstable against one.", "The hull is built from a list of measured and predicted phases of these elements, in the same method. Most of those were relaxed by a learned potential and then loosely by DFT, which in a few left the potential's cell as it was.", "A label such as Si1 counts that element's sites, in the structure's order.", "The formation energy is relative to bcc Ba, diamond Si and N₂ molecules.", "Our list of phases has no other structure of this formula, so none was compared.", "The gap in r²SCAN is typically 20 to 30% too narrow, by our tests."], "values": {"formation_energy_eV_per_atom": -1.319, "energy_above_hull_meV_per_atom": 0, "cohesive_energy_eV_per_atom": 5.88, "band_gap_eV": 3.78, "gap_is_direct": false, "least_direct_gap_eV": 4.18, "density_g_per_cm3": 3.86, "volume_Å3_per_atom": 11.98, "magnetic_order": "none", "dimensions_of_bonding": 3, "is_polar": true, "nearest_neighbours_Å": {"Si–N": 1.67, "Ba–N": 2.79}, "neighbours": {"Ba": "10 N at 2.79 to 3.24 Å [4 more N at 3.59 Å]", "Si1": "3 N (1 at 1.74 and 2 at 1.75 Å) and 1 Si at 2.41 Å [SiN₃, with angles of 107 and 109°]", "Si2": "4 N (1 at 1.67, 2 at 1.75 and 1 at 1.77 Å) [SiN₄ tetrahedron, angles 104 to 113°]", "N1": "2 Si at 1.67 Å (129° apart) and 2 Ba at 2.79 and 3.14 Å", "N2": "3 Si (1 at 1.74 and 2 at 1.77 Å) and 1 Ba at 3.05 Å", "N3": "3 Si at 1.75 Å and 1 Ba at 3.24 Å"}, "shortest_distances_of_other_pairs_Å": {"Ba–Si": 3.55}, "lowest_mixture_of_other_formulas": [{"formula": "BaSi7N10", "space_group": "Pc", "share_of_atoms": 0.96, "formation_energy_eV_per_atom": -1.343, "structure_is_from": "the Materials Project"}, {"formula": "BaSi2", "space_group": "Pnma", "share_of_atoms": 0.04, "formation_energy_eV_per_atom": -0.456, "structure_is_from": "the Materials Project"}], "energy_above_that_mixture_meV_per_atom": -12}, "structure": {"cell": {"a": 7.938, "b": 9.356, "c": 4.841}, "sites": [["Ba", "2a", 0, 0, 0], ["Si", "4d", 0, 0.3715, 0.4835], ["Si", "8e", 0.2011, 0.3392, 0.9884], ["N", "4c", 0.2154, 0, 0.5445], ["N", "4d", 0, 0.3176, 0.1386], ["N", "8e", 0.1794, 0.2982, 0.6371]], "relaxed_in": "r²SCAN", "before_relaxation": {"source": "a calculated one from the Materials Project", "space_group": "Imm2", "cell": {"a": 7.942, "b": 9.364, "c": 4.843}, "sites": [["Ba", "2a", 0, 0, 0], ["Si", "4d", 0, 0.3715, 0.4803], ["Si", "8e", 0.201, 0.3391, 0.9851], ["N", "4c", 0.216, 0, 0.5406], ["N", "4d", 0, 0.3177, 0.1353], ["N", "8e", 0.1794, 0.2981, 0.6337]]}}, "notes_on_the_results": {"notes": ["Through its 10 N, Ba shares edges with 2 Ba and 8 Si, and corners with 10 Si. Through its 3 N, Si1 shares corners with 3 Ba and 6 Si (Si–N–Si 111 to 124°). Through its 4 N, Si2 shares edges with 2 Ba, and corners with 1 Ba and 7 Si (Si–N–Si 111 to 129°).", "The relaxed crystal is itself among the listed phases, one from the Materials Project, and the Materials Project or the COD lists a sample in its space group.", "No moments survive from a start with parallel spins.", "The band gap is indirect, from the zone-boundary point k = (0.5, 0, 0.5) to a point near k = (0, 1, 0.17). The least direct gap lies at a point near k = (0.67, 0, 0.06). Here k is in the reciprocal axes of the conventional cell."]}, "run_times": {"relaxation_and_ground_state": ["r²SCAN single point, 2 runs (15 atoms): 14 s (45 k-points, spin-polarised) and 18 s (256 k-points) on 4 vCPUs (AMD EPYC).", "r²SCAN relaxation (15 atoms, 45 k-points, 7 steps): 13 s on 4 vCPUs (AMD EPYC).", "r²SCAN single point with band energies, 2 runs (15 atoms, 45 k-points): 12 s (bands at 28 k-points) and 18 s (bands at 72 k-points) on 4 vCPUs (AMD EPYC).", "Together these used 5.0 vCPU-minutes."]}}